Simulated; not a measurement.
{"formula": "KLi2AcSb2", "space_group": "P-3m1", "property": "refractive index and optical absorption", "method": {"name": "r²SCAN+rVV10 by independent particles, moved to HSE06's gap, without excitons, local fields, phonons or spin–orbit coupling", "program": "dft", "known_error": "In our tests on 54 crystals with direct gaps over 1.2 eV, it missed the refractive index measured below the gap by 3% on average, while Abbe numbers were about a quarter too high, and absorption near the edge was often only half the measured."}, "notes": ["The onsets share the error of HSE06's gap. In our tests on 150 semiconductors to which it gave 1 to 4 eV, HSE06 missed the measured gap by 0.3 eV on average, and was up to about 1 eV too narrow in ionic ones.", "The remaining notes are on the crystal's structure and ground state.", "Without spin–orbit coupling, a narrow gap in r²SCAN+rVV10 of a compound of Sb, Te, Hg or Tl can be too wide as well as too narrow.", "With spin–orbit coupling a gap in r²SCAN+rVV10 is usually too narrow, so it needn't be nearer the real one than the gap without."], "caution": "Some of these results are doubtful; see the notes after them.", "values": {"refractive_index_at_long_wavelengths": 2.97, "electronic_permittivity": 8.85, "refractive_index_at_589_nm": 4.39, "refractive_index_at_589_nm_by_polarisation": {"across c": 4.81, "along c": 3.49}, "birefringence_at_long_wavelengths": 0.037, "birefringence_at_589_nm": 1.323, "abbe_number": null, "onset_of_direct_absorption_at_1_per_μm_eV": 1.76, "onset_above_band_gap_eV": 0.56, "onset_of_direct_absorption_at_10_per_μm_eV": 1.98, "direct_absorption_at_589_nm_per_μm": 29, "efficiency_of_an_ideal_solar_cell_0.5_μm_thick_by_direct_absorption_percent": 16.9}, "structure": {"cell": {"a": 4.808, "c": 8.966}, "sites": [["K", "1a", 0, 0, 0], ["Li", "2d", "1/3", "2/3", 0.2363], ["Ac", "1b", 0, 0, 0.5], ["Sb", "2d", "1/3", "2/3", 0.725]], "relaxed_in": "r²SCAN+rVV10", "starting_structure": "a calculated one from the Alexandria database"}, "ground_state": {"method": "r²SCAN+rVV10", "program": "dft", "energy_above_hull_meV_per_atom": 0, "magnetic_order": "none"}, "notes_on_the_results": {"notes": ["Every transition is moved up by 0.23 eV, which makes the least direct gap 1.75 eV, as in HSE06. The band gap in HSE06 is 1.20 eV, and without phonons nothing is absorbed between the two.", "The transition across r²SCAN+rVV10's least direct gap, at L, is allowed: its Kane energy 2|p|²/m is 1.06 eV, as a mean over polarisations (0.52 across c and 2.1 along c).", "The polarisations' onsets lie close together: their spread, from where one reaches 1 per μm to where all do, is 0.03 eV.", "Up to 9 eV, the mean ε₂, smoothed by 0.1 eV, has peaks of 12 at 2.2 eV, 13 at 4.0 eV and 2.3 at 8.4 eV.", "Light of 589 nm lies above the direct gap, so the index there is the real part of a complex one, which we haven't tested and which can change fast with the wavelength. The mean index doesn't rise from 656 nm to 486, where it is 4.10 and 3.19, so it has no Abbe number.", "Sunlight (AM1.5G) offers 40.1 mA/cm² above the band gap of 1.20 eV, of which a film 500 nm thick on a mirror, with no reflection at its front, absorbs 20.7 by direct transitions. With only the radiative loss of a perfect absorber with that gap, a film's efficiency would be 16.9%. With so indirect a gap a real film also absorbs with a phonon's help, as silicon does, and could be far more efficient.", "Spin–orbit coupling, which is left out, narrows the least direct gap by 0.14 eV, and may move the onsets by as much."]}, "run_times": {"this_property": ["HSE06 single point with band energies (6 atoms, 108 k-points, bands at 2 k-points): 48 s on 16 vCPUs (Intel Xeon).", "r²SCAN+rVV10 single point with independent-particle optics, 2 runs (6 atoms, 144 k-points): 21 s (1 k-point for the optics, 24 empty bands) and 3.6 min (45 empty bands, k·p interpolation between the k-points) on 4 vCPUs (Intel Xeon).", "Together these used 29 vCPU-minutes."]}}